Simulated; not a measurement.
{"formula": "KLaMgBr6", "space_group": "P-31c", "property": "refractive index and optical absorption", "method": {"name": "r²SCAN+rVV10 by independent particles, moved to HSE06's gap, without excitons, local fields, phonons or spin–orbit coupling", "program": "dft", "known_error": "In our tests on 54 crystals with direct gaps over 1.2 eV, it missed the refractive index measured below the gap by 3% on average, while Abbe numbers were about a quarter too high, and absorption near the edge was often only half the measured."}, "notes": ["r²SCAN+rVV10 misplaces the f levels of La, so the transitions from or to them are unreliable.", "The onsets rest on HSE06's gap, which is too narrow in such halides, and leave out excitons, which lower a real edge and so take back part of that error. In our tests on five, that gap lay from 1.5 eV under the measured edge of absorption to 0.3 above it.", "Coordinates of k are in the reciprocal axes of the conventional cell.", "The remaining notes are on the crystal's structure and ground state.", "The gap of a halide in r²SCAN+rVV10 is typically 25 to 35% too narrow, by our tests."], "caution": "Some of these results are doubtful; see the notes after them.", "structure": {"cell": {"a": 7.294, "c": 13.582}, "sites": [["K", "2b", 0, 0, 0], ["La", "2c", "1/3", "2/3", 0.25], ["Mg", "2d", "2/3", "1/3", 0.25], ["Br", "12i", 0.0272, 0.3798, 0.6331]], "relaxed_in": "r²SCAN+rVV10", "starting_structure": "a calculated one from the Alexandria database"}, "values": {"refractive_index_at_long_wavelengths": 1.75, "electronic_permittivity": 3.05, "refractive_index_at_589_nm": 1.78, "refractive_index_at_589_nm_by_polarisation": {"across c": 1.79, "along c": 1.76}, "birefringence_at_long_wavelengths": 0.032, "birefringence_at_589_nm": 0.036, "abbe_number": 34, "onset_of_direct_absorption_at_1_per_μm_eV": 5.46, "onset_above_band_gap_eV": 0.04, "onset_of_direct_absorption_at_10_per_μm_eV": 5.8, "direct_absorption_at_589_nm_per_μm": 0, "efficiency_of_an_ideal_solar_cell_0.5_μm_thick_by_direct_absorption_percent": 0.0}, "ground_state": {"method": "r²SCAN+rVV10", "program": "dft", "energy_above_hull_meV_per_atom": 68, "magnetic_order": "none"}, "notes_on_the_results": {"notes": ["Every transition is moved up by 0.98 eV, which makes the least direct gap 5.42 eV, as in HSE06. That is also its band gap, to within 0.02 eV.", "The transition across r²SCAN+rVV10's least direct gap, at a point near k = (0.24, 0, 0), is forbidden or nearly so: its Kane energy 2|p|²/m is under 0.01 eV. The first transition at that point whose mean Kane energy is 1 eV or more lies 0.92 eV higher.", "The polarisations' onsets lie close together: their spread, from where one reaches 1 per μm to where all do, is 0.01 eV.", "Up to 12 eV, the mean ε₂, smoothed by 0.1 eV, has peaks of 2.9 at 6.4 eV, 6.0 at 8.4 eV and 4.1 at 9.6 eV.", "Spin–orbit coupling, which is left out, narrows the least direct gap by 0.12 eV, and may move the onsets by as much."]}, "run_times": {"this_property": ["HSE06 single point with band energies (18 atoms, 12 k-points, bands at 3 k-points): 16 s on 16 vCPUs (AMD EPYC).", "r²SCAN+rVV10 single point with independent-particle optics (18 atoms, 32 k-points, 203 bands, k·p interpolation between the k-points): 1.8 min on 4 vCPUs (Intel Xeon).", "r²SCAN+rVV10 single point with independent-particle optics (18 atoms, 32 k-points, 1 k-point for the optics, 74 empty bands): 44 s on 4 vCPUs (Intel Xeon).", "Together these used 14 vCPU-minutes."]}}